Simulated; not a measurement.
{"formula": "TiTa3Nb4", "space_group": "P4/mmm", "property": "orbital make-up of the electronic states", "method": {"name": "r²SCAN, with Löwdin's projections of the states", "program": "our DFT code", "known_error": "In our tests on 61 crystals, our DFT code and VASP agreed within 0.05 eV on a centre and 1 point on a share nine times in ten, but another choice of orbitals often changes a share by 10 to 60% of itself, and typically moves a centre by 0.1 eV, or by 0.3 for an early metal's d and 0.7 for a metal's p."}, "notes": ["Our DFT code projects the states on free atoms' orbitals, made orthogonal by Löwdin's method, and our own script averages over energy, so counts and shares are approximate.", "A shell's centre is the mean energy of the middle 80% of its filled states, over all its element's atoms, and its marks are the means around their 10% and 90% points. Its count includes its share of the bonds, so a formally empty shell has one too.", "Energies are from the Fermi level, and states are counted down to −17 eV. A shell may have gaps between its marks, so its centre is a mean and needn't be a level. Weight in a distant band can pull a mark far out, and the centre too.", "Densities of states are of both spins, and are converged to about 5%, except beside narrow peaks and in dips. Those at the Fermi level are averaged over about 0.1 eV, so beside a steep edge they take in its tail.", "The rest of the states lies in shells that aren't named, such as most elements' outer s, or in no orbital, as between the atoms. Most metals' empty p shells aren't projected on, so their neighbours' counts and shares take in part of that weight.", "These states are calculated without spin–orbit coupling, which would split Ta 5d.", "The remaining notes are on the crystal's structure and ground state.", "r²SCAN can give a metal moments that are too large, or that the real one lacks, and can choose the wrong order."], "structure": {"cell": {"a": 4.671, "c": 6.588}, "sites": [["Ti", "1a", 0, 0, 0], ["Ta", "1b", 0, 0, 0.5], ["Ta", "1c", 0.5, 0.5, 0], ["Ta", "1d", 0.5, 0.5, 0.5], ["Nb", "4i", 0, 0.5, 0.2518]], "relaxed_in": "r²SCAN", "starting_structure": "a calculated one from the Alexandria database"}, "values": {"filled_shells": {"Ti 3d": {"electrons_per_atom": 2.8, "centre_eV": -1.21, "lower_mark_eV": -3.0, "upper_mark_eV": -0.2}, "Ta 5d": {"electrons_per_atom": 4.0, "centre_eV": -1.65, "lower_mark_eV": -3.4, "upper_mark_eV": -0.3}, "Nb 4d": {"electrons_per_atom": 4.3, "centre_eV": -1.68, "lower_mark_eV": -3.5, "upper_mark_eV": -0.3}}, "states_at_the_fermi_level_per_eV_per_atom": 1.47, "mean_states_per_eV_per_atom_in_ranges_from_the_fermi_level": {"−1.5 to 0 eV": 1.51, "−0.3 to 0 eV": 1.63, "0 to 0.3 eV": 1.3, "0 to 1.5 eV": 0.71}, "shares_at_the_fermi_level_percent": {"Nb 4d": 43, "Ta 5d": 28, "Ti 3d": 14, "the rest": 15}, "states_at_the_fermi_level_per_eV_per_atom_of_its_element": {"Ti 3d": 1.69, "Ta 5d": 1.1, "Nb 4d": 1.25}}, "ground_state": {"method": "r²SCAN", "program": "our DFT code", "energy_above_hull_meV_per_atom": 33, "magnetic_order": "ferromagnetic"}, "notes_on_the_results": {"notes": ["Within 1.5 eV of the Fermi level the density of states, per eV and atom and averaged over about 0.1 eV, is highest (1.71) at −1.30 eV. It stays above half of that from −1.73 to +0.53 eV, which reaches beyond those 1.5 eV. Within 1.5 eV of the Fermi level it is lowest (0.34) at +1.20 eV."]}, "run_times": {"this_property": ["Our DFT code, r²SCAN single point with density of states (8 atoms, 384 k-points, 1,960-point k-mesh for the density of states, spin-polarised): 42 s on 16 vCPUs (AMD EPYC)."]}}